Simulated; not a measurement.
{"material": "amorphous Hf₈₀Ti₂₀ oxide", "family": "amorphous high-κ oxides", "design": {"base": "Hf", "second": "Ti", "second_percent": 20, "third": null, "third_percent": 0, "fourth": null, "fourth_percent": 0, "nitrogen": 0}, "nominal_atomic_percent": {"Hf": 26.67, "O": 66.67, "Ti": 6.67}, "method": "One cell of this glass, which learned potentials quenched from the melt and DFT then relaxed. One cell's values scatter about the glass's. Springs kept the hot anions from pairing. So fast a quench leaves more disorder than a real glass has, and the composition may really crystallise or unmix. VASP then calculated the cells in r²SCAN+rVV10 at one k-point, without spin. A cell counts as relaxed if no force is over 0.15 eV/Å. A learned potential proposes how the ions follow a strain or a field, and directions in which it slides are pinned. That can leave one cell's modulus a fifth too high. The moduli are Voigt's averages, an upper bound. Neighbours are counted within 1.32 times the cation's usual distance to its three nearest anions, and their means are over the cations. The mean bond length averages each kind of bond's median. The formation energy is from the elements' crystals and molecules, whose runs had their own cutoff and k-meshes, with no correction. The electrons' responses are plain r²SCAN's. The spectrum is of independent electrons on a finer mesh, with the empty bands raised by HSE06's shift. Tauc's line is fitted where α is 30,000 to 200,000 per cm, and no gap is given where it ends well below the cells' lowest transitions. The index is at 633 nm, from ε∞ in a finite field, with that spectrum's dispersion.", "check_against_measurements": {"summary": "Against measurements on dense films and bulk glasses of oxides and oxynitrides, this method's mean error, and its root-mean-square error in a change, were: density 1% low and 5% (45 cases); Young's modulus 18% low and 21% (29 cases); index 1% high and 3% (34 cases); dielectric constant κ 3% low and 37% (76 cases); Tauc gap 13% low and 23% (31 cases, and 1 with no value). Over amorphous materials of all sorts, they were 1% high and 2% for 50 bond lengths, and 1% high and 13% for 53 coordination numbers. No formation energy or thermal conductivity was compared.", "properties": {"density": {"bar": "met", "least_change_taken_as_resolved": "12%"}, "Young's modulus": {"bar": "missed, with an error in a change of 21% (23% among films), against a bar of 11% and 64% for predicting no change", "least_change_taken_as_resolved": "26%"}, "refractive index": {"bar": "missed, with an error in a change of 4.1% among films, against a bar of 3.5% and 19% for predicting no change", "least_change_taken_as_resolved": "7%"}, "dielectric constant κ": {"bar": "missed, with an error in a change of 37% (45% among films), against a bar of 15% and 90% for predicting no change", "least_change_taken_as_resolved": "57%"}, "Tauc gap": {"bar": "missed, with an error in a change of 23%, against a bar of 9% and 39% for predicting no change", "least_change_taken_as_resolved": "26%"}, "mean bond length": {"bar": "missed, with an error in a change of 2.7% among films, against a bar of 2% and 22% for predicting no change", "least_change_taken_as_resolved": "4%"}, "mean coordination number": {"bar": "missed, with an error in a change of 13% (15% among films), against a bar of 10% and 69% for predicting no change", "least_change_taken_as_resolved": "17%"}}}, "atoms_in_the_cell": {"Hf": 27, "O": 68, "Ti": 7}, "density_g_per_cm3": 8.536, "youngs_modulus_gpa": 132.327, "mean_coordination": 6.235, "mean_bond_length_angstrom": 2.067, "formation_energy_ev_per_atom": -3.659, "bulk_modulus_gpa": 105.691, "shear_modulus_gpa": 51.236, "failures": [], "structure_from_the_learned_potential": {"cubic_cell_side_angstrom": 10.741, "positions_angstrom": {"Hf": [[4.828, 10.528, 8.606], [5.991, 10.522, 2.313], [7.853, 8.311, 4.625], [2.592, 1.194, 5.827], [0.189, 6.43, 7.32], [2.466, 8.539, 4.906], [5.14, 2.627, 0.55], [3.351, 5.481, 9.194], [8.317, 8.069, 1.262], [3.538, 2.982, 3.497], [8.014, 2.66, 4.011], [7.839, 8.499, 8.369], [5.976, 5.747, 3.496], [6.866, 5.515, 9.597], [9.75, 3.382, 8.673], [10.521, 9.83, 6.907], [2.772, 5.617, 1.891], [2.719, 2.34, 9.189], [0.142, 2.721, 2.681], [2.475, 0.282, 1.883], [10.003, 10.394, 3.343], [4.628, 8.071, 0.673], [1.766, 8.552, 9.714], [10.646, 5.591, 0.086], [3.147, 5.009, 6.027], [0.076, 5.817, 3.956], [0.091, 0.62, 10.399]], "O": [[1.372, 9.634, 3.256], [4.167, 4.01, 1.822], [4.636, 6.637, 2.216], [0.664, 2.221, 8.966], [8.797, 4.669, 10.018], [5.991, 9.691, 4.216], [6.85, 6.72, 7.859], [3.848, 7.172, 5.414], [6.581, 6.545, 5.283], [4.445, 1.792, 4.898], [8.738, 10.442, 7.853], [7.266, 7.297, 2.921], [4.464, 5.823, 7.416], [9.432, 6.908, 4.777], [9.792, 1.521, 4.037], [10.475, 3.786, 0.997], [1.38, 9.701, 0.68], [1.799, 4.194, 3.04], [7.813, 7.319, 10.106], [7.176, 4.371, 2.783], [2.67, 4.067, 7.877], [4.228, 1.462, 2.069], [3.414, 10.223, 5.17], [4.999, 6.398, 10.131], [3.727, 9.177, 9.88], [4.372, 4.709, 4.403], [6.979, 4.252, 8.061], [7.187, 3.979, 5.321], [0.257, 5.075, 8.837], [4.354, 1.212, 9.992], [10.06, 8.433, 2.338], [3.167, 1.014, 7.741], [0.027, 0.812, 1.74], [9.019, 9.952, 10.698], [6.892, 1.583, 8.897], [0.626, 6.163, 1.96], [1.24, 5.71, 5.69], [8.904, 5.999, 1.362], [8.693, 2.559, 2.06], [0.731, 10.062, 8.845], [7.551, 1.187, 5.458], [0.187, 7.607, 10.641], [1.084, 8.345, 6.318], [1.946, 1.61, 3.365], [9.46, 9.559, 5.138], [6.468, 1.468, 3.387], [6.585, 9.802, 9.327], [9.182, 1.76, 10.027], [7.076, 8.682, 6.473], [9.737, 7.969, 7.827], [8.118, 9.833, 2.795], [2.006, 7.188, 3.414], [6.411, 8.924, 1.067], [2.075, 5.085, 0.058], [1.974, 1.46, 0.228], [1.99, 6.934, 8.485], [0.787, 0.484, 6.024], [4.145, 3.687, 9.872], [2.639, 7.471, 0.769], [6.654, 3.993, 0.298], [9.887, 4.099, 3.864], [5.78, 0.45, 6.945], [6.62, 1.048, 0.779], [9.332, 5.141, 7.02], [9.041, 2.385, 7.161], [4.075, 9.662, 1.951], [2.493, 3.191, 5.418], [4.565, 8.77, 7.509]], "Ti": [[7.724, 0.504, 10.187], [5.298, 7.437, 6.667], [1.056, 8.126, 1.885], [8.34, 4.143, 1.247], [7.54, 5.156, 6.599], [5.802, 0.558, 5.112], [7.72, 1.178, 7.314]]}}, "structure_relaxed_by_dft": {"cubic_cell_side_angstrom": 10.669, "positions_angstrom": {"Hf": [[4.774, 10.529, 8.557], [6.155, 10.357, 2.287], [7.775, 8.229, 4.621], [2.557, 1.21, 5.709], [0.165, 6.39, 7.202], [2.454, 8.562, 4.891], [5.1, 2.641, 0.541], [3.346, 5.487, 9.126], [8.4, 7.99, 1.26], [3.522, 3.026, 3.457], [7.926, 2.575, 4.003], [7.764, 8.411, 8.343], [5.922, 5.725, 3.405], [6.856, 5.467, 9.567], [9.578, 3.424, 8.528], [10.432, 9.74, 6.888], [2.8, 5.642, 1.886], [2.632, 2.372, 9.114], [0.163, 2.709, 2.704], [2.479, 0.335, 1.84], [10.062, 10.335, 3.475], [4.624, 8.093, 0.611], [1.705, 8.524, 9.644], [10.626, 5.535, 0.08], [3.107, 5.002, 5.984], [0.033, 5.841, 3.889], [0.031, 0.679, 10.353]], "O": [[1.46, 9.594, 3.215], [4.285, 4.136, 1.855], [4.614, 6.73, 2.196], [0.575, 2.252, 8.882], [8.775, 4.651, 10.012], [5.992, 9.513, 4.157], [6.809, 6.618, 7.818], [3.779, 7.147, 5.403], [6.51, 6.455, 5.226], [4.4, 1.851, 4.884], [8.621, 10.341, 7.827], [7.295, 7.21, 2.902], [4.461, 5.761, 7.368], [9.365, 6.831, 4.929], [9.739, 1.535, 4.094], [10.426, 3.738, 1.01], [1.352, 9.676, 0.666], [1.813, 4.163, 2.974], [7.853, 7.215, 10.05], [7.154, 4.306, 2.821], [2.613, 4.079, 7.827], [4.073, 1.63, 2.0], [3.565, 10.197, 5.092], [4.994, 6.388, 10.058], [3.638, 9.172, 9.777], [4.344, 4.728, 4.387], [7.136, 4.139, 8.077], [7.113, 3.841, 5.369], [0.22, 5.059, 8.75], [4.226, 1.232, 9.945], [10.054, 8.287, 2.543], [3.064, 1.038, 7.654], [0.019, 0.792, 1.789], [8.96, 9.892, 10.63], [6.675, 1.456, 8.786], [0.701, 6.136, 1.929], [1.208, 5.663, 5.592], [8.936, 5.937, 1.443], [8.648, 2.483, 2.066], [0.69, 10.062, 8.779], [7.439, 1.03, 5.36], [0.107, 7.604, 10.657], [1.07, 8.25, 6.3], [1.936, 1.585, 3.406], [9.319, 9.474, 5.181], [6.346, 1.427, 3.327], [6.463, 9.645, 9.297], [9.014, 1.776, 9.914], [6.974, 8.59, 6.46], [9.676, 7.925, 7.792], [8.171, 9.778, 2.769], [2.038, 7.181, 3.405], [6.474, 8.758, 1.047], [2.083, 5.061, 0.055], [1.873, 1.537, 0.242], [1.938, 6.901, 8.435], [0.866, 0.172, 5.671], [4.119, 3.696, 9.799], [2.629, 7.465, 0.726], [6.639, 3.97, 0.325], [9.81, 4.105, 3.819], [5.67, 0.414, 6.845], [6.533, 1.023, 0.738], [9.296, 5.006, 6.92], [8.981, 2.258, 7.043], [4.157, 9.719, 1.856], [2.43, 3.197, 5.377], [4.495, 8.727, 7.463]], "Ti": [[7.637, 0.482, 10.073], [5.247, 7.402, 6.628], [1.074, 8.1, 1.873], [8.331, 4.091, 1.283], [7.498, 5.092, 6.544], [5.61, 0.463, 5.038], [7.614, 1.125, 7.192]]}}, "run_times": ["melt and quench on the learned potential PET-MAD-S 1.6 (with VASP's single points, to correct its pressure), 6 runs (99 to 102 atoms): 4,249 to 9,764 s each on 4 vCPUs (AMD EPYC, Intel Xeon).", "r²SCAN+rVV10 relaxation in VASP, 6 runs (99 to 102 atoms): 347 to 1,188 s each on 16 vCPUs (AMD EPYC, Intel Xeon).", "r²SCAN response to a field in VASP, 4 runs (99 to 102 atoms): 1,578 to 2,287 s each on 16 vCPUs (AMD EPYC).", "r²SCAN+rVV10 force constants in VASP, 4 runs (99 to 102 atoms): 641 to 985 s each on 16 vCPUs (Intel Xeon).", "r²SCAN+rVV10 elastic constants in VASP, 6 runs (99 to 102 atoms): 1,037 to 2,859 s each on 16 vCPUs (AMD EPYC, Intel Xeon).", "HSE06 levels in VASP, 4 runs (99 to 102 atoms): 203 to 519 s each on 16 vCPUs (AMD EPYC, Intel Xeon).", "r²SCAN optical spectrum in VASP, 4 runs (99 to 102 atoms): 660 to 1,382 s each on 16 vCPUs (AMD EPYC, Intel Xeon)."]}